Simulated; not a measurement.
{"formula": "NaAgIn2S4", "space_group": "I-4", "property": "refractive index and optical absorption", "method": {"name": "r²SCAN+rVV10 by independent particles, moved to HSE06's gap, without excitons, local fields, phonons or spin–orbit coupling", "program": "dft", "known_error": "In our tests on 54 crystals with direct gaps over 1.2 eV, it missed the refractive index measured below the gap by 3% on average, while Abbe numbers were about a quarter too high, and absorption near the edge was often only half the measured."}, "notes": ["The onsets share the error of HSE06's gap. In our tests on 80 compounds of Cu or Ag, HSE06 missed the measured gap by 0.35 eV on average, and was usually too narrow.", "The remaining notes are on the crystal's structure and ground state.", "r²SCAN+rVV10 puts Cu's and Ag's filled d levels too high, so such a compound's gap is typically 0.6 to 1.1 eV too narrow, and can close."], "structure": {"cell": {"a": 6.087, "c": 10.891}, "sites": [["Na", "2a", 0, 0, 0], ["Ag", "2c", 0, 0.5, 0.25], ["In", "2b", 0, 0, 0.5], ["In", "2d", 0, 0.5, 0.75], ["S", "8g", 0.2277, 0.2416, 0.6294]], "relaxed_in": "r²SCAN+rVV10", "starting_structure": "a calculated one from the Open Quantum Materials Database"}, "values": {"refractive_index_at_long_wavelengths": 2.26, "electronic_permittivity": 5.11, "refractive_index_at_589_nm": 2.44, "refractive_index_at_589_nm_by_polarisation": {"across c": 2.45, "along c": 2.43}, "birefringence_at_long_wavelengths": 0.05, "birefringence_at_589_nm": 0.02, "abbe_number": null, "onset_of_direct_absorption_at_1_per_μm_eV": 2.32, "onset_above_band_gap_eV": 0.1, "onset_of_direct_absorption_at_10_per_μm_eV": 3.37, "direct_absorption_at_589_nm_per_μm": 0, "efficiency_of_an_ideal_solar_cell_0.5_μm_thick_by_direct_absorption_percent": 15.4}, "ground_state": {"method": "r²SCAN+rVV10", "program": "dft", "energy_above_hull_meV_per_atom": 45, "magnetic_order": "none"}, "notes_on_the_results": {"notes": ["Every transition is moved up by 0.68 eV, which makes the least direct gap 2.22 eV, as in HSE06. That is also its band gap.", "The transition across r²SCAN+rVV10's least direct gap, at Γ, is allowed: its Kane energy 2|p|²/m is 1.87 eV, as a mean over polarisations (0.00 across c and 5.6 along c).", "Some polarisation reaches 1 per μm at 2.24 eV, and at 2.48 eV all of them do, a spread of 0.24 eV. By axis, it is first reached at 2.48 eV across c and 2.24 eV along c.", "Up to 9 eV, the mean ε₂, smoothed by 0.1 eV, has peaks of 3.9 at 4.6 eV and 7.0 at 7.8 eV.", "The mean index rises by 0.1973 from 656 to 486 nm, for an Abbe number of 7.3, which doesn't count, since the crystal absorbs at or near those wavelengths.", "Sunlight (AM1.5G) offers 10.2 mA/cm² above the band gap of 2.22 eV, of which a film 500 nm thick on a mirror, with no reflection at its front, absorbs 8.7. With only the radiative loss of a perfect absorber with that gap, a film's efficiency would be 15.4%."]}, "run_times": {"this_property": ["HSE06 single point with band energies (8 atoms, 4×4×4 k-mesh, bands at 1 k-point): 17 s on 16 vCPUs (Intel Xeon).", "r²SCAN+rVV10 single point with independent-particle optics (8 atoms, 75 k-points, 77 bands, k·p interpolation between the k-points): 34 s on 4 vCPUs (Intel Xeon).", "r²SCAN+rVV10 single point with independent-particle optics (8 atoms, 75 k-points, 1 k-point for the optics, 15 empty bands): 34 s on 4 vCPUs (Intel Xeon).", "Together these used 9.1 vCPU-minutes."]}}